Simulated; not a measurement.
{"formula": "SrAu2GeS4", "space_group": "I222", "property": "relaxed structure and formation energy", "method": {"name": "r²SCAN+rVV10", "program": "our DFT code", "known_error": "On compounds with a large volume per atom in our tests, it missed measured formation enthalpies by 0.06 eV per atom and volumes by 1.7% on average. Its competing phases and elements may have used one too. Put on one zero, their energies agreed within 0.13 meV per atom in nine of ten, but about one magnetic run in fifty ended in another state."}, "notes": ["A learned potential took the relaxation's first steps, and DFT finished it. No distortion of lower symmetry was looked for, except any that an order of spins or orbitals brings, so the crystal may be unstable against one.", "The values with spin–orbit coupling rest on a further run, with no atom moved. All the others leave it out. In our tests on six compounds, our DFT code and VASP differed by 0.01 eV per atom on average in the coupling's effect on the formation energy.", "The hull is built from a list of measured and predicted phases of these elements, in the same method. Most of those were relaxed by a learned potential and then loosely by DFT, which in a few left the potential's cell as it was.", "In our tests the cohesive energies of 22 transition metals missed by 0.4 eV per atom on average, and a compound carries its elements' errors in proportion.", "Our list of phases has no other structure of this formula, so none was compared."], "caution": "Some of these results are doubtful; see the notes after them.", "structure": {"cell": {"a": 6.351, "b": 7.498, "c": 7.934}, "sites": [["Sr", "2a", 0, 0, 0], ["Au", "4h", 0.5, 0.3054, 0], ["Ge", "2d", 0, 0.5, 0], ["S", "8k", 0.1982, 0.3243, 0.1648]], "relaxed_in": "r²SCAN+rVV10", "before_relaxation": {"source": "a calculated one from the Alexandria database", "space_group": "I222", "cell": {"a": 6.399, "b": 7.573, "c": 8.383}, "sites": [["Sr", "2a", 0, 0, 0], ["Au", "4h", 0.5, 0.303, 0], ["Ge", "2d", 0, 0.5, 0], ["S", "8k", 0.1971, 0.3203, 0.1561]]}}, "values": {"formation_energy_eV_per_atom": -0.796, "energy_above_hull_meV_per_atom": 25, "cohesive_energy_eV_per_atom": 4.04, "band_gap_eV": 0.97, "gap_is_direct": false, "least_direct_gap_eV": 1.27, "density_g_per_cm3": 6.0, "volume_Å3_per_atom": 23.61, "magnetic_order": "none", "formation_energy_with_spin_orbit_eV_per_atom": -0.785, "band_gap_with_spin_orbit_eV": 0.92, "least_direct_gap_with_spin_orbit_eV": 1.22, "dimensions_of_bonding": 3, "is_polar": false, "nearest_neighbours_Å": {"Ge–S": 2.24, "Au–S": 2.32, "Sr–S": 3.03}, "neighbours": {"Sr": "8 S (4 at 3.03 and 4 at 3.53 Å)", "Au": "4 S (2 at 2.32 and 2 at 3.10 Å, the nearest two 173° apart) and 1 Au at 2.92 Å [AuS₄, with angles of 83, 100, 143 and 173°; 2 more S at 3.62 Å]", "Ge": "4 S at 2.24 Å [GeS₄ tetrahedron]", "S": "1 Ge at 2.24 Å, 2 Au at 2.32 and 3.10 Å and 2 Sr at 3.03 and 3.53 Å"}, "shortest_distances_of_other_pairs_Å": {"Au–Ge": 3.49, "Sr–Ge": 3.75, "Sr–Au": 3.92}, "lowest_mixture_of_other_formulas": [{"formula": "Sr2GeS4", "space_group": "P2_1/m", "share_of_atoms": 0.438, "formation_energy_eV_per_atom": -1.655, "structure_is_from": "the Materials Project"}, {"formula": "AuS", "space_group": "C2/m", "share_of_atoms": 0.25, "formation_energy_eV_per_atom": -0.089, "structure_is_from": "our own calculations"}, {"formula": "GeS2", "space_group": "I-42d", "share_of_atoms": 0.188, "formation_energy_eV_per_atom": -0.399, "structure_is_from": "the Materials Project"}, {"formula": "Au", "share_of_atoms": 0.125}], "energy_above_that_mixture_meV_per_atom": 25}, "notes_on_the_results": {"notes": ["Through its 8 S, Sr shares edges with 8 Au and 2 Ge, and corners with 8 Sr and 4 Ge. Through its 4 S, Au shares edges with 4 Sr, and corners with 4 Au (Au–S–Au 143°) and 4 Ge. Through its 4 S, Ge shares edges with 2 Sr, and corners with 4 Sr and 8 Au.", "The strongest bonds, judged by their lengths, form a three-dimensional network, which would be layers without the Sr–S bonds of 3.53 Å or more.", "The formation energy is relative to fcc Sr (ferromagnetic in r²SCAN+rVV10, unlike the real metal; the moments lower that metal by about 8 meV per Sr atom), fcc Au, diamond Ge and orthorhombic S₈.", "No moments survive from a start with parallel spins.", "The band gap is indirect, from the zone-boundary point k = (0, 0, 1) to Γ. The least direct gap lies at the zone-boundary point k = (0, 0, 1). Here k is in the reciprocal axes of the conventional cell.", "At its size, the gap in r²SCAN+rVV10 is typically 20 to 40% too narrow, by our tests, and can be under half the real one."]}, "run_times": {"relaxation_and_ground_state": ["The learned potential PET-MAD, first guess at the structure, which DFT may not use (8 atoms): 10 s on 4 vCPUs (Intel Xeon).", "Our DFT code, r²SCAN+rVV10 single point, 2 runs (8 atoms): 11 s (4×4×4 k-mesh) and 13 s (45 k-points, spin-polarised) on 4 vCPUs (AMD EPYC).", "Our DFT code, r²SCAN+rVV10 relaxation (8 atoms, 45 k-points, 7 steps): 26 s on 4 vCPUs (AMD EPYC).", "Our DFT code, r²SCAN+rVV10 relaxation (8 atoms, 6×6×6 k-mesh, 5 steps): 12 s on 16 vCPUs (AMD EPYC).", "Our DFT code, r²SCAN+rVV10 single point with band energies (8 atoms, 5×5×5 k-mesh, bands at 153 k-points): 9 s on 16 vCPUs (AMD EPYC).", "Our DFT code, r²SCAN+rVV10 single point with band energies (8 atoms, 5×5×5 k-mesh, bands at 16 k-points): 18 s on 4 vCPUs (AMD EPYC).", "Our DFT code, r²SCAN+rVV10+SOC single point with band energies (8 atoms, 4×4×4 k-mesh, bands at 9 k-points): 10 s on 16 vCPUs (AMD EPYC).", "Together these used 13 vCPU-minutes."]}}